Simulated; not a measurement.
{"formula": "K3YSb2Te6", "space_group": "C2/m", "property": "orbital make-up of the electronic states", "method": {"name": "r²SCAN+rVV10, with Löwdin's projections of the states", "program": "our DFT code", "known_error": "In our tests on 61 crystals, our DFT code and VASP agreed within 0.05 eV on a centre and 1 point on a share nine times in ten, but another choice of orbitals often changes a share by 10 to 60% of itself, and typically moves a centre by 0.1 eV, or by 0.3 for an early metal's d and 0.7 for a metal's p."}, "notes": ["Our DFT code projects the states on free atoms' orbitals, made orthogonal by Löwdin's method, and our own script averages over energy, so counts and shares are approximate.", "A shell's centre is the mean energy of the middle 80% of its filled states, over all its element's atoms, and its marks are the means around their 10% and 90% points. Its count includes its share of the bonds, so a formally empty shell has one too.", "Energies are from the valence-band top, and states are counted down to −17 eV. A shell may have gaps between its marks, so its centre is a mean and needn't be a level. Weight in a distant band can pull a mark far out, and the centre too.", "The shares of the highest filled and the lowest empty state are means over any states that are degenerate with them. Those within 0.3 eV can differ, since a flatter band nearby can outweigh that state.", "The rest of the states lies in shells that aren't named, such as most elements' outer s, or in no orbital, as between the atoms. Most metals' empty p shells aren't projected on, so their neighbours' counts and shares take in part of that weight.", "The d shell of Y is wide enough to take in part of the neighbours' states, so its weight in the filled states can be too high.", "These states are calculated without spin–orbit coupling, which would split Sb 5p and Te 5p.", "The remaining notes are on the crystal's structure and ground state.", "The gap in r²SCAN+rVV10 is typically 20 to 30% too narrow, by our tests.", "With spin–orbit coupling a gap in r²SCAN+rVV10 is usually too narrow, so it needn't be nearer the real one than the gap without."], "values": {"filled_shells": {"K 3p": {"electrons_per_atom": 6.0, "centre_eV": -13.96, "lower_mark_eV": -14.0, "upper_mark_eV": -13.9}, "Y 4d": {"electrons_per_atom": 1.8, "centre_eV": null, "lower_mark_eV": null, "upper_mark_eV": -0.6}, "Sb 5s": {"electrons_per_atom": 2.0, "centre_eV": -8.26, "lower_mark_eV": -11.6, "upper_mark_eV": -0.9}, "Sb 5p": {"electrons_per_atom": 2.6, "centre_eV": null, "lower_mark_eV": null, "upper_mark_eV": -2.1}, "Te 5s": {"electrons_per_atom": 1.8, "centre_eV": -10.35, "lower_mark_eV": -11.4, "upper_mark_eV": -8.1}, "Te 5p": {"electrons_per_atom": 4.7, "centre_eV": -1.74, "lower_mark_eV": -3.7, "upper_mark_eV": -0.6}}, "shares_within_0.3_eV_of_the_valence_band_top_percent": {"Te 5p": 78, "Sb 5s": 14, "Y 4d": 4, "Sb 5p": 1, "the rest": 3}, "shares_within_0.3_eV_of_the_conduction_band_bottom_percent": {"Sb 5p": 50, "Te 5p": 21, "Y 4d": 14, "Te 5s": 6, "the rest": 10}, "shares_of_the_highest_filled_state_percent": {"Te 5p": 82, "Sb 5s": 16, "the rest": 3}, "shares_of_the_lowest_empty_state_percent": {"Sb 5p": 53, "Te 5p": 21, "Te 5s": 13, "the rest": 13}}, "structure": {"cell": {"a": 7.745, "b": 13.414, "c": 8.512, "beta": 107.65}, "sites": [["K", "2a", 0, 0, 0], ["K", "4g", 0, 0.3326, 0], ["Y", "2d", 0, 0.5, 0.5], ["Sb", "4h", 0, 0.1667, 0.5], ["Te", "4i", 0.2354, 0, 0.7096], ["Te", "8j", 0.237, 0.3327, 0.7091]], "relaxed_in": "r²SCAN+rVV10", "starting_structure": "a calculated one from the Alexandria database"}, "ground_state": {"method": "r²SCAN+rVV10", "program": "our DFT code", "energy_above_hull_meV_per_atom": 2, "magnetic_order": "none"}, "notes_on_the_results": {"notes": ["Part of Y 4d lies far down, among the s bands, which pull its lower mark down to −9.1 eV, and can pull its centre too, which comes out at −2.35 eV, so neither is given as a value.", "Part of Sb 5p lies far down, among the s bands, which pull its lower mark down to −8.6 eV, and can pull its centre too, which comes out at −3.54 eV, so neither is given as a value.", "The highest energy at which K 3p holds most of the states is −13.90 eV, and the next band begins 1.85 eV above that."]}, "run_times": {"this_property": ["Our DFT code, r²SCAN+rVV10 single point with density of states (12 atoms, 48 k-points, 567-point k-mesh for the density of states): 69 s on 16 vCPUs (Intel Xeon)."]}}